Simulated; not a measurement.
{"formula": "YAgAu2Ga2", "space_group": "P-3m1", "property": "Mössbauer parameters", "of": {"nucleus": "197Au"}, "method": {"name": "r²SCAN", "program": "dft", "known_error": "Those of linear gold(I) were 11 to 38% too small, and those of square-planar gold(III) up to 1.9 mm/s off, most of all where the measured one is near zero."}, "notes": ["Spin–orbit coupling is left out, which can move the gradients at and beside Au. In our tests it moved some heavy elements' by next to nothing, and Bi's in Bi₂Se₃ by over half.", "The line was fitted to shifts from −1.47 to +2.45 mm/s, so one outside that range may be further off."], "structure": {"cell": {"a": 4.442, "c": 6.693}, "sites": [["Y", "1a", 0, 0, 0], ["Ag", "1b", 0, 0, 0.5], ["Au", "2d", "1/3", "2/3", 0.2686], ["Ga", "2d", "1/3", "2/3", 0.7084]], "relaxed_in": "r²SCAN", "starting_structure": "a calculated one from the Alexandria database"}, "values": {"sites": {"Au": {"isomer_shift_mm_per_s": null, "quadrupole_splitting_mm_per_s": 1.7, "Vzz_1e21_V_per_m2": 16.1, "asymmetry": 0, "Vzz_axis": "along c"}}}, "ground_state": {"method": "r²SCAN", "program": "dft", "energy_above_hull_meV_per_atom": 23, "magnetic_order": "none"}, "notes_on_the_results": {"notes": ["The parameters are for atoms at rest. Velocities are for the γ ray of 77.3 keV. The splitting has the sign of eQVzz, for the ground level's tabulated quadrupole moment Q of +547 mb (Stone, IAEA, INDC(NDS)-0833, 2021).", "At Au the isomer shift comes out as +4.61 mm/s.", "By Löwdin's projections in the DFT code, Au's d orbitals hold 9.58 electrons, and dxy + dx²−y² − (dxz + dyz)/2 − dz² is −0.05, with z along the axis of Vzz. These counts move charge from anions to cations, so they compare only between sites with like neighbours, and to about 0.03 electron. A positive imbalance makes Vzz more positive, but uneven p orbitals, which aren't counted, often outweigh it.", "The isomer shift is against a source in Pt, from the density at the nucleus by a straight line that is fitted to the measured shifts of 12 sites. It misses those by nearly a fifth of their range, so the shift isn't given as a value."]}, "run_times": {"this_property": ["r²SCAN single point with electric field gradients (6 atoms, 3,600 k-points): 37 s on 4 vCPUs (Intel Xeon).", "r²SCAN single point with electric field gradients on a coarser k-mesh as a check (6 atoms, 1,960 k-points): 34 s on 4 vCPUs (Intel Xeon).", "r²SCAN single point (6 atoms, 972 k-points): 21 s on 4 vCPUs (AMD EPYC).", "Together these used 6.1 vCPU-minutes."]}}